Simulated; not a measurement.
{"formula": "Zr13Ru2", "space_group": "P-1", "property": "Bader charges", "method": {"name": "r²SCAN, with Bader's analysis of the density", "program": "our DFT code", "known_error": "In our tests on over 100 crystals, our DFT code's and VASP's mean charges of an element differed by 0.01 e in the median, and by about 0.3 e at most, in perchlorates, where our DFT code's match a calculation with all the electrons."}, "notes": ["Sites are numbered by element in the order of the structure's list, and are given only where an element's atoms differ by 0.05 e or more.", "A Bader charge is not an oxidation state: in a salt it's usually smaller, and in an alloy it also counts how the atoms share the space.", "Our own script averages the atoms' charges, and gives any maximum of the density on a bond between two like atoms of a non-metal or metalloid to those atoms.", "Electrons between the atoms, as in an electride, count as an atom's unless the density has a maximum there."], "values": {"mean_charges_e": {"Zr": 0.38, "Ru": -2.49}, "charges_of_unlike_sites_e": {"Zr1": 0.6, "Zr2": 0.46, "Zr3": 0.44, "Zr4": 0.13, "Zr5": 0.31, "Zr6": 0.22, "Zr7": 0.63}, "mean_basin_volumes_Å3": {"Zr": 21.3, "Ru": 27.7}}, "structure": {"cell": {"a": 5.993, "b": 7.57, "c": 8.37, "alpha": 63.25, "beta": 90.76, "gamma": 79.62}, "sites": [["Zr", "1a", 0, 0, 0], ["Zr", "2i", 0.0398, 0.5565, 0.6662], ["Zr", "2i", 0.2008, 0.9863, 0.6399], ["Zr", "2i", 0.2389, 0.5986, 0.9955], ["Zr", "2i", 0.2582, 0.1393, 0.2256], ["Zr", "2i", 0.437, 0.2075, 0.8511], ["Zr", "2i", 0.4728, 0.3483, 0.4209], ["Ru", "2i", 0.186, 0.751, 0.3329]], "relaxed_in": "r²SCAN", "starting_structure": "a calculated one from the Alexandria database"}, "ground_state": {"method": "r²SCAN", "program": "our DFT code", "energy_above_hull_meV_per_atom": 91, "magnetic_order": "none"}, "run_times": {"this_property": ["Our DFT code, r²SCAN single point with Bader charges (15 atoms, 294 k-points): 80 s on 16 vCPUs (Intel Xeon)."]}}